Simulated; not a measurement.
{"series": "Knocking Hf, kicked with any ligands of its own, off hydroxylated monoclinic HfO₂(001), with 7.6 bridging OH per nm², along the normal, after a modification (6 in the cell, or 5.7 per nm²)", "what_changes": "the modifier, and with it the site", "about": "These values are gathered from the members' own records, and the series may have further members that aren't given here. A pair of members is compared in the methods that have both. The methods disagree on it if two put it in opposite orders, each by more than any stated margin, and it's otherwise too close to tell if one is within that margin. Signs are counted likewise. A percentage is null where the mean size is within the margin. Agreement between methods doesn't show that they're right.", "quantities": [{"quantity": "the least kick that takes it off, in eV", "methods_and_checks": ["Molecular dynamics in r²SCAN in VASP, on few k-points, with each threshold found to within 3%. Where surfaces are compared, each has one site, chosen for its few bonds to the host, and beside a foreign atom if any is. It needn't be the easiest site. A group's atoms all get the same velocity, and the threshold for a recoil of just one of them could be quite different. A sample was searched again in other functionals. Three thresholds in r²SCAN were checked against electron-beam damage. A threshold's largest part is the energy to free an atom, which was checked by 24 elements' cohesive energies, without zero-point or spin–orbit terms. In r²SCAN those are a mean of 0.36 eV (6%) off, and the differences between elements 0.51 eV (25%), of which 94% have the right sign. The three thresholds meet the marks that were set beforehand, and those differences miss theirs, of 20%. Neither check has a surface of this sort, so it's unchecked."], "members": [{"member": "OH replaced by F: Hf from atom 97, with 6 bonds to F and O", "note": "HfF₂O leaves. Its own record lists doubts.", "r²SCAN": 20.9}, {"member": "added HCl: Hf(OH₂) from atom 66, with 6 bonds to Cl and O", "note": "HfCl₂(OH)₂(OH₂) leaves. Its own record lists doubts.", "r²SCAN": 13.3}, {"member": "added HF: HfF from atom 67, with 6 bonds to F and O", "note": "HfF₂(OH)₂(OH₂) leaves. Its own record lists doubts.", "r²SCAN": 12.7}]}, {"quantity": "the frozen removal energy, in eV", "methods_and_checks": ["In VASP, on few k-points. The energy to take the kicked atoms far away with every atom frozen, theirs and the slab's, as single points on the r²SCAN structure. The slab and the free atoms are each neutral, and each the lowest that a few starting spins led to. The other methods start from r²SCAN's electronic states, and only rVV10 has long-range dispersion. Nothing relaxes, so it's more than a desorption energy. It can't be measured."], "members": [{"member": "OH replaced by F: Hf from atom 97, with 6 bonds to F and O", "note": "Its own record lists doubts.", "r²SCAN": 25.4, "r²SCAN+rVV10": 25.73, "PBEsol": 25.43, "RPBE": 22.89, "HSE06": 25.6}, {"member": "added HCl: Hf(OH₂) from atom 66, with 6 bonds to Cl and O", "note": "Its own record lists doubts.", "r²SCAN": 24.75, "r²SCAN+rVV10": 25.26, "PBEsol": 24.5, "RPBE": 21.7, "HSE06": 24.94}, {"member": "added HF: HfF from atom 67, with 6 bonds to F and O", "note": "Its own record lists doubts.", "r²SCAN": 20.89, "r²SCAN+rVV10": 21.31, "PBEsol": 20.6, "RPBE": 18.09, "HSE06": 20.82}], "agreement": {"margin": 0.1, "all methods": {"on_each_member's_sign": {"agree": 3, "disagree": 0}, "on_each_pair's_order": {"agree": 3, "disagree": 0}}, "r²SCAN+rVV10 against r²SCAN": {"on_each_member's_sign": {"agree": 3, "disagree": 0}, "on_each_pair's_order": {"agree": 3, "disagree": 0}, "mean_difference": 0.42, "mean_absolute_difference_as_percent_of_the_mean_size": 1.8, "mean_absolute_difference_in_changes_between_members_as_percent_of_their_mean_size": 4.0}, "PBEsol against r²SCAN": {"on_each_member's_sign": {"agree": 3, "disagree": 0}, "on_each_pair's_order": {"agree": 3, "disagree": 0}, "mean_difference": -0.17, "mean_absolute_difference_as_percent_of_the_mean_size": 0.8, "mean_absolute_difference_in_changes_between_members_as_percent_of_their_mean_size": 7.1}, "RPBE against r²SCAN": {"on_each_member's_sign": {"agree": 3, "disagree": 0}, "on_each_pair's_order": {"agree": 3, "disagree": 0}, "mean_difference": -2.79, "mean_absolute_difference_as_percent_of_the_mean_size": 11.8, "mean_absolute_difference_in_changes_between_members_as_percent_of_their_mean_size": 12.0}, "HSE06 against r²SCAN": {"on_each_member's_sign": {"agree": 3, "disagree": 0}, "on_each_pair's_order": {"agree": 3, "disagree": 0}, "mean_difference": 0.107, "mean_absolute_difference_as_percent_of_the_mean_size": 0.6, "mean_absolute_difference_in_changes_between_members_as_percent_of_their_mean_size": 6.0}}}]}